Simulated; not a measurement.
{"formula": "Ta5NbMo6", "space_group": "Immm", "property": "Bader charges", "method": {"name": "r²SCAN, with Bader's analysis of the density", "program": "our DFT code", "known_error": "In our tests on over 100 crystals, our DFT code's and VASP's mean charges of an element differed by 0.01 e in the median, and by about 0.3 e at most, in perchlorates, where our DFT code's match a calculation with all the electrons."}, "notes": ["A Bader charge is not an oxidation state: in a salt it's usually smaller, and in an alloy it also counts how the atoms share the space.", "Our own script averages the atoms' charges, and gives any maximum of the density on a bond between two like atoms of a non-metal or metalloid to those atoms.", "Electrons between the atoms, as in an electride, count as an atom's unless the density has a maximum there.", "The values leave out spin–orbit coupling."], "structure": {"cell": {"a": 4.548, "b": 6.432, "c": 13.644}, "sites": [["Ta", "2a", 0, 0, 0], ["Ta", "4i", 0, 0, 0.3325], ["Ta", "4j", 0.5, 0, 0.1665], ["Nb", "2d", 0.5, 0, 0.5], ["Mo", "4h", 0, 0.2496, 0.5], ["Mo", "8l", 0, 0.2502, 0.1665]], "relaxed_in": "r²SCAN", "starting_structure": "a calculated one from the Alexandria database"}, "values": {"mean_charges_e": {"Ta": 0.55, "Nb": 0.63, "Mo": -0.56}, "mean_basin_volumes_Å3": {"Ta": 15.6, "Nb": 14.7, "Mo": 17.8}}, "ground_state": {"method": "r²SCAN", "program": "our DFT code", "energy_above_hull_meV_per_atom": 0, "magnetic_order": "none"}, "run_times": {"this_property": ["Our DFT code, r²SCAN single point with Bader charges (12 atoms, 480 k-points): 23 s on 16 vCPUs (AMD EPYC)."]}}